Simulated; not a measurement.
{"formula": "Sr3SnBr8", "space_group": "C222", "property": "spin–orbit splittings at the band edges", "method": {"name": "r²SCAN with spin–orbit coupling", "program": "dft", "known_error": "In our tests on 11 semiconductors with no atom heavier than tellurium, r²SCAN's split-off energies were typically 5% under the measured ones (in Carrier and Wei, arXiv:cond-mat/0403409), while its gaps are usually too narrow, and its spin splittings have had only one test against measurement (Sakano et al., arXiv:1205.3005)."}, "notes": ["The bands, and so the gap, were made self-consistent with spin–orbit coupling, with no atom moved.", "Coordinates of k are in the reciprocal axes of the conventional cell.", "The remaining notes are on the crystal's structure and ground state.", "The gap of a halide in r²SCAN+rVV10 is typically 25 to 35% too narrow, by our tests.", "With spin–orbit coupling a gap in r²SCAN+rVV10 is usually too narrow, so it needn't be nearer the real one than the gap without."], "values": {"r²SCAN_gap_without_the_coupling_eV": 3.75, "r²SCAN_gap_with_the_coupling_eV": 3.64, "valence_top_at": "near k = (0.46, 0.12, 0.5)", "conduction_bottom_at": "near k = (0.42, 0, 0)", "valence_spin_splitting_meV": 4, "conduction_spin_splitting_meV": 6}, "structure": {"cell": {"a": 8.271, "b": 12.921, "c": 8.783}, "sites": [["Sr", "2a", 0, 0, 0], ["Sr", "4k", 0.25, 0.25, 0.7484], ["Sn", "2d", 0, 0, 0.5], ["Br", "4g", 0, 0.2345, 0], ["Br", "4h", 0, 0.2307, 0.5], ["Br", "8l", 0.2495, 0.0142, 0.7461]], "relaxed_in": "r²SCAN+rVV10", "starting_structure": "a calculated one from the Alexandria database"}, "ground_state": {"method": "r²SCAN+rVV10", "program": "dft", "energy_above_hull_meV_per_atom": 80, "magnetic_order": "none"}, "notes_on_the_results": {"notes": ["Without the coupling, neither edge is a threefold level that lies clear of the other bands, so no split-off energy is given.", "Spins at the valence edge: the band's two branches lie 3.6 meV apart. The edge lies 0.185 Å⁻¹ from the zone-boundary point k = (0.5, 0.5, 0.5), where time reversal makes them meet, and 6.5 meV higher than the band there. That is more than the splitting, so the edge has been moved by something else, and no linear coefficient describes it.", "Spins at the conduction edge: the band's two branches lie 6.4 meV apart. The edge is a valley away from the k-points at which time reversal makes them meet, so it has no linear coefficient. Of such points the band comes nearest to the edge at the zone-boundary point k = (0.5, 0.5, 0), 7.6 meV higher, near which its branches part by 2αk, with α of 0.13 eV Å along [0 0 1] and next to nothing across it."]}, "run_times": {"this_property": ["r²SCAN single point, 2 runs (12 atoms): 15 s (3×3×3 k-mesh) and 28 s (96 k-points) on 4 vCPUs (Intel Xeon).", "r²SCAN single point with band energies, 2 runs (12 atoms, 3×3×3 k-mesh): 27 s (bands at 24 k-points) and 36 s (bands at 33 k-points) on 4 vCPUs (Intel Xeon).", "r²SCAN+SOC single point with band energies (12 atoms, 3×3×3 k-mesh, with a search for the band edges over many further k-points): 66 s on 16 vCPUs (Intel Xeon).", "Together these used 25 vCPU-minutes."]}}